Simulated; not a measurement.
{"formula": "Sr4Th3UN8", "space_group": "R-3m", "property": "band gap", "method": {"name": "HSE06, without phonons or spin–orbit coupling", "program": "dft", "known_error": "In our tests HSE06 left no gap in two magnets that are measured to have one of about 1 eV or more."}, "notes": ["The calculation keeps the crystal's symmetry, so it could miss a gap that needs orbitals or charges to order, or atoms to pair.", "The remaining notes are on the crystal's structure and ground state.", "A partly filled 5f shell has several states in r²SCAN, and a calculation can end in one that is up to 0.1 eV per atom above the lowest, with another gap and another ranking of the magnetic orders. In our tests, r²SCAN's volumes for metals with moments on uranium ran from 4% too small to 7% too large. In our tests against measurement, r²SCAN bound U₂N₃ too strongly, by 0.12 to 0.15 eV per atom, though it had UN's formation energy right.", "r²SCAN can give a metal moments that are too large, or that the real one lacks, and can choose the wrong order."], "caution": "The crystal's structure or ground state is in some doubt; see the notes after the results.", "structure": {"cell": {"a": 7.365, "c": 18.104}, "sites": [["Sr", "3a", 0, 0, 0], ["Sr", "9e", 0.5, 0, 0], ["Th", "9d", 0.5, 0, 0.5], ["U", "3b", 0, 0, 0.5], ["N", "6c", 0, 0, 0.2358], ["N", "18h", 0.1576, 0.8424, 0.5678]], "relaxed_in": "r²SCAN", "starting_structure": "a calculated one from the Alexandria database"}, "values": {"band_gap_eV": 0.0}, "ground_state": {"method": "r²SCAN", "program": "dft", "energy_above_hull_meV_per_atom": 9, "band_gap_eV": 0.0, "band_gap_with_spin_orbit_eV": 0.0, "magnetic_order": "ferromagnetic", "kind_of_order_is_decided_in_this_method": false}, "notes_on_the_results": {"notes": ["Neither spin has a gap at the Fermi level in HSE06.", "The remaining notes are on the crystal's structure and ground state.", "The ground state's moments on uranium are the spins alone, without the orbital moments that spin–orbit coupling brings. The real moments on uranium, and their order, may be quite different, and in many such metals they vanish.", "The magnetic order is undecided, since the lowest states are too close to rank with confidence.", "The ground state's Fermi level lies about 0.6 eV above a gap of about 0.4 eV, with 1 electron between them for every 16 atoms. DFT can miss strong correlation in the 5f bands of uranium, so the real states at the Fermi level may be quite different."]}, "run_times": {"this_property": ["HSE06 single point with band energies (16 atoms, 4×4×4 k-mesh, bands at 5 k-points, spin-polarised): 5.8 min on 16 vCPUs (Intel Xeon).", "HSE06 single point with band energies (16 atoms, 4×4×4 k-mesh, bands at 5 k-points, spin-polarised): 5.7 min on 32 vCPUs (Intel Xeon).", "PBEsol+U single point, 3 runs (16 atoms, 2×2×2 k-mesh, spin-polarised): 14 to 20 s each on 4 vCPUs (Intel Xeon), summing to 53 s.", "PBEsol+U search for the lowest filling of the orbitals (16 atoms, 2×2×2 k-mesh, spin-polarised, light settings): 4.6 min on 4 vCPUs (Intel Xeon).", "Together these used 5.0 vCPU-hours."]}}